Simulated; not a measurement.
{"material": "amorphous SiO₂/largely crystalline HfO₂ with an oxide layer of 50% La and 50% Pr", "family": "dipole layers between amorphous silica and largely crystalline hafnia", "design": {"dopant": "Pr", "codopant": "La", "share": 50}, "added_cations_1e14_per_cm2": {"La": 3.63, "Pr": 3.63}, "method": "Learned potentials made this structure. NEP89 quenched the two films, and PET-MAD relaxed them, and then, with every mass set to 25 u, melted the middle of the stack at 5000 K, held it at 3200 K for 4.5 ps, cooled it to 1400 K in 9 ps and then to 100 K, and relaxed it. r²SCAN in our DFT code at 500 eV (PAW, Γ point, dipole correction) then relaxed it for up to 12 steps, towards 0.12 eV/Å. Atoms tagged 0 stayed where the potentials put them, and those tagged 2 moved as one body. The undoped stacks' and crystalline oxides' values were calculated beforehand in our DFT code, with the same PAW files. A threshold shift is the vacuum step of a blank, which is the same stack with a layer of HfO₂, less this stack's. The learned potential is poor for open 4f shells, so it melted La in place of Pr, and only the DFT relaxation tells the two apart. There Pr is trivalent, with its 4f electrons held in the core, so their levels are left out of the gap.", "check_against_measurements": "This method missed its check: for six elements, differences between mean shifts were 0.32 V off, where 0.25 was allowed and predicting no change gives 0.44. That supports a large change's direction, and not its size. The other quantities are unchecked. No measured shift was compared for Pr.", "limits": "There is no silicon channel, gate metal or fixed charge, and the layer was put at the interface by hand. The potentials have no explicit long-range electrostatics. PET-MAD's energies favour large dipoles more than r²SCAN's do, so it probably exaggerates differences between layers. The slab's free faces can set its gap. The melt's height is fixed by an assumed volume for each oxide, which the added thickness mostly repeats.", "note": "This is one small glass. Its step scatters from glass to glass by 0.6 to 1.2 V, depending on the layer, so only the mean of many is a prediction. A state's shares are as our DFT code divides it among the atoms, and another division would give other shares.", "caution": "Some of these results are doubtful; see the notes after them.", "zero_of_the_shifts": "The blank only adds HfO₂ to HfO₂, which should shift nothing, yet its vacuum step lies 0.26 ± 0.05 V from that of the stack with no layer, for an unknown cause. So the zero of these shifts is unsure by about that much, and those from the blank were mostly more negative than the measured ones.", "threshold_shift_of_all_cells_V": {"mean": -0.665, "standard_error": 0.074, "cells": 126, "mean_from_the_stack_with_no_layer": -0.4}, "r2SCAN": {"vacuum_step_hafnia_less_silica_eV": -1.472, "slab_gap_eV": 4.148, "highest_filled_state_shares": {"Si": 0.0, "O": 0.95, "Hf": 0.01, "Pr": 0.01, "La": 0.02}, "lowest_empty_state_shares": {"Si": 0.0, "O": 0.4, "Hf": 0.6, "Pr": 0.0, "La": 0.0}, "threshold_shift_V": -0.037, "largest_force_left_eV_per_angstrom": 1.278, "dopants": {"La": {"effective_coordination_number": 4.61, "oxygen_bond_angstrom": 2.382, "share_of_its_oxygens_on_Si": 0.28, "share_of_its_oxygens_on_Hf": 0.67}, "Pr": {"effective_coordination_number": 5.15, "oxygen_bond_angstrom": 2.407, "share_of_its_oxygens_on_Si": 0.39, "share_of_its_oxygens_on_Hf": 0.56}}, "Si_O_Si_bridges": 43, "oxygens_on_one_Si": 10, "O_O_bonds": 0}, "structure_from_the_learned_potentials": {"cell_angstrom": [10.5, 10.5, 30.0], "elements": "Si O O O O O O Si O Si O O Si O Si Si O O O O O O O Si O Si Si Si O Si O O Si O Si O O O Si Si O O O O O O Si Si O O O O O O Si Si O O O O O Si Si O O O O Si O Si O Si O Hf Hf O Hf Hf Hf O O Hf Hf O O Hf Hf O Hf O O O O O O O Hf O Hf Hf O O O Hf O O O O O O Hf O O Hf O O O Hf O O O Hf O O O Hf O Hf O O O O O O O Hf Hf O Hf Hf O O O O O O Pr La O La O Pr Pr O Pr O O La O La O O O O", "tags": "00010101010100010110011010101001110000010110100111100011001011001011111012222121222122121121212221111221221122111111122222211221112121211221211111111111111111111111", "positions_angstrom": [[4.192, 7.309, 6.587], [10.113, 2.678, 7.263], [5.676, 0.878, 5.465], [7.248, 4.627, 12.852], [7.445, 2.252, 6.97], [6.43, 6.808, 18.887], [2.158, 2.069, 6.741], [7.975, 10.257, 16.235], [2.629, 6.923, 6.359], [2.02, 1.694, 13.033], [1.363, 6.406, 8.687], [2.604, 5.558, 10.963], [7.486, 5.762, 8.921], [6.693, 7.176, 8.808], [5.198, 10.013, 6.284], [8.455, 0.311, 10.062], [8.448, 8.192, 6.72], [7.727, 5.421, 10.49], [9.773, 8.867, 12.874], [10.499, 6.681, 6.32], [5.989, 3.708, 5.597], [3.874, 3.334, 10.16], [6.056, 9.849, 12.749], [3.377, 1.341, 7.537], [0.667, 7.351, 11.048], [1.363, 6.176, 7.059], [9.828, 10.466, 12.612], [5.959, 2.256, 6.347], [4.418, 7.867, 13.157], [1.162, 3.162, 7.423], [6.44, 9.789, 7.305], [9.2, 6.321, 12.593], [1.159, 5.96, 10.267], [9.778, 0.166, 10.997], [8.837, 1.728, 7.567], [5.156, 6.067, 6.227], [8.263, 9.516, 9.123], [6.666, 4.734, 7.967], [5.213, 7.354, 9.425], [10.473, 7.415, 12.496], [4.788, 8.552, 5.681], [5.422, 3.823, 14.722], [4.946, 5.854, 10.042], [4.737, 2.256, 7.447], [6.825, 7.299, 12.254], [1.644, 3.34, 8.978], [6.424, 5.077, 6.373], [6.929, 0.698, 12.539], [9.529, 10.18, 15.718], [3.263, 0.991, 13.712], [1.652, 3.128, 13.693], [8.926, 6.031, 8.238], [8.643, 1.626, 9.175], [3.774, 10.405, 6.953], [5.882, 3.736, 13.199], [7.692, 5.974, 12.022], [4.245, 7.67, 8.184], [7.83, 5.786, 5.872], [5.15, 8.444, 10.619], [1.404, 4.589, 6.736], [6.197, 2.107, 12.947], [5.575, 8.38, 12.206], [8.938, 6.659, 6.727], [8.978, 0.225, 6.955], [0.624, 0.741, 13.203], [2.813, 1.052, 9.034], [0.153, 4.816, 10.745], [2.564, 2.398, 9.946], [1.956, 1.971, 11.386], [4.022, 4.802, 10.853], [4.732, 4.412, 12.265], [8.029, 9.513, 7.513], [7.407, 1.504, 20.466], [9.382, 1.428, 24.109], [4.135, 9.261, 23.008], [0.636, 7.822, 24.532], [5.884, 1.426, 24.109], [9.502, 4.274, 16.421], [9.382, 6.677, 24.108], [4.067, 9.514, 20.876], [2.384, 8.144, 22.715], [7.632, 9.264, 23.011], [2.384, 6.674, 24.105], [2.248, 1.62, 18.701], [0.63, 5.381, 24.474], [0.634, 4.01, 23.006], [9.527, 5.504, 20.317], [7.628, 5.384, 24.481], [2.339, 0.336, 20.438], [0.575, 9.486, 20.922], [7.635, 2.576, 24.535], [5.825, 9.483, 18.832], [5.884, 2.896, 22.72], [8.25, 5.93, 16.152], [7.635, 7.825, 24.535], [4.133, 7.822, 24.534], [7.632, 4.013, 23.009], [2.392, 4.285, 18.794], [7.599, 8.527, 18.902], [5.684, 0.302, 20.382], [5.505, 1.497, 18.569], [2.384, 2.894, 22.714], [4.132, 2.573, 24.533], [5.806, 5.448, 20.285], [7.629, 0.134, 24.483], [9.372, 0.174, 22.524], [7.648, 3.502, 16.921], [9.103, 7.242, 19.434], [0.636, 2.572, 24.533], [2.379, 0.17, 22.523], [2.479, 5.443, 20.437], [0.966, 6.7, 20.134], [4.162, 4.18, 20.843], [4.004, 2.841, 18.941], [3.902, 2.924, 16.872], [7.604, 9.456, 20.808], [0.608, 2.864, 16.929], [0.634, 9.26, 23.007], [9.382, 8.148, 22.72], [5.879, 0.173, 22.523], [0.63, 0.131, 24.476], [4.134, 4.011, 23.006], [2.38, 5.42, 22.522], [0.53, 5.61, 16.141], [5.755, 4.096, 18.788], [5.884, 6.674, 24.108], [5.878, 5.423, 22.522], [0.648, 2.975, 19.08], [3.251, 9.877, 16.19], [2.137, 9.52, 18.885], [4.134, 0.131, 24.479], [9.357, 2.048, 19.01], [5.885, 8.147, 22.72], [4.016, 1.542, 20.573], [9.371, 5.424, 22.522], [7.364, 2.363, 18.52], [9.291, 0.554, 20.454], [9.383, 2.898, 22.72], [2.384, 1.424, 24.106], [0.405, 8.376, 19.181], [4.133, 5.38, 24.478], [9.817, 4.574, 18.617], [7.683, 4.694, 20.75], [0.64, 4.222, 20.861], [0.72, 8.345, 17.158], [3.953, 6.607, 16.38], [4.833, 1.192, 15.508], [4.05, 8.227, 18.329], [0.633, 1.521, 20.638], [9.692, 7.576, 15.628], [7.766, 8.711, 16.867], [2.308, 4.268, 15.85], [6.123, 5.257, 16.59], [9.443, 9.77, 18.886], [2.981, 8.006, 14.821], [6.788, 0.091, 15.191], [4.021, 6.618, 20.018], [10.021, 3.539, 12.523], [7.15, 0.664, 10.932], [1.122, 0.265, 16.857], [7.741, 0.772, 17.458], [8.473, 0.728, 13.127], [9.488, 3.742, 14.538], [0.939, 7.186, 13.755]]}, "structure_after_r2SCAN": {"cell_angstrom": [10.5, 10.5, 30.0], "elements": "Si O O O O O O Si O Si O O Si O Si Si O O O O O O O Si O Si Si Si O Si O O Si O Si O O O Si Si O O O O O O Si Si O O O O O O Si Si O O O O O Si Si O O O O Si O Si O Si O Hf Hf O Hf Hf Hf O O Hf Hf O O Hf Hf O Hf O O O O O O O Hf O Hf Hf O O O Hf O O O O O O Hf O O Hf O O O Hf O O O Hf O O O Hf O Hf O O O O O O O Hf Hf O Hf Hf O O O O O O Pr La O La O Pr Pr O Pr O O La O La O O O O", "tags": "00010101010100010110011010101001110000010110100111100011001011001011111012222121222122121121212221111221221122111111122222211221112121211221211111111111111111111111", "positions_angstrom": [[4.192, 7.309, 6.587], [10.113, 2.678, 7.263], [5.676, 0.878, 5.465], [7.074, 4.68, 12.823], [7.445, 2.252, 6.97], [5.737, 6.888, 18.591], [2.158, 2.069, 6.741], [7.534, 10.457, 15.952], [2.629, 6.923, 6.359], [1.905, 1.807, 13.023], [1.363, 6.406, 8.687], [2.535, 5.537, 10.944], [7.486, 5.762, 8.921], [6.693, 7.176, 8.808], [5.198, 10.013, 6.284], [8.45, 0.307, 10.082], [8.448, 8.192, 6.72], [7.697, 5.387, 10.48], [9.714, 8.851, 12.84], [10.499, 6.681, 6.32], [5.989, 3.708, 5.597], [3.864, 3.342, 10.128], [6.026, 9.817, 12.688], [3.377, 1.341, 7.537], [0.588, 7.326, 11.019], [1.363, 6.176, 7.059], [9.85, 10.454, 12.561], [5.959, 2.256, 6.347], [4.331, 7.884, 13.051], [1.162, 3.162, 7.423], [6.44, 9.789, 7.305], [9.081, 6.317, 12.574], [1.101, 5.936, 10.247], [9.838, 0.164, 10.953], [8.837, 1.728, 7.567], [5.156, 6.067, 6.227], [8.263, 9.516, 9.123], [6.666, 4.734, 7.967], [5.213, 7.354, 9.425], [10.367, 7.371, 12.448], [4.788, 8.552, 5.681], [5.233, 3.701, 14.642], [4.914, 5.869, 10.057], [4.737, 2.256, 7.447], [6.75, 7.321, 12.188], [1.644, 3.34, 8.978], [6.424, 5.077, 6.373], [6.931, 0.679, 12.704], [9.137, 10.337, 15.656], [3.206, 1.27, 13.759], [1.314, 3.205, 13.589], [8.926, 6.031, 8.238], [8.643, 1.626, 9.175], [3.774, 10.405, 6.953], [5.766, 3.697, 13.144], [7.573, 5.979, 11.994], [4.245, 7.67, 8.184], [7.83, 5.786, 5.872], [5.105, 8.49, 10.554], [1.404, 4.589, 6.736], [6.215, 2.165, 12.776], [5.511, 8.404, 12.134], [8.938, 6.659, 6.727], [8.978, 0.225, 6.955], [0.679, 0.623, 13.224], [2.813, 1.052, 9.034], [0.063, 4.804, 10.677], [2.561, 2.396, 9.942], [1.911, 1.98, 11.369], [3.965, 4.808, 10.833], [4.6, 4.416, 12.264], [8.029, 9.513, 7.513], [6.744, 1.523, 20.236], [8.695, 1.459, 23.827], [3.447, 9.292, 22.726], [-0.052, 7.853, 24.25], [5.196, 1.457, 23.828], [8.86, 4.29, 16.148], [8.695, 6.708, 23.826], [3.404, 9.539, 20.584], [1.697, 8.176, 22.434], [6.945, 9.295, 22.729], [1.697, 6.705, 23.823], [1.648, 1.711, 18.457], [-0.057, 5.413, 24.193], [-0.054, 4.042, 22.724], [8.853, 5.578, 20.024], [6.941, 5.415, 24.2], [1.688, 0.413, 20.176], [-0.122, 9.542, 20.64], [6.947, 2.607, 24.253], [5.144, 9.549, 18.5], [5.196, 2.928, 22.438], [7.617, 5.942, 15.818], [6.947, 7.856, 24.254], [3.446, 7.854, 24.252], [6.945, 4.045, 22.727], [1.705, 4.362, 18.534], [6.937, 8.627, 18.523], [5.021, 0.327, 20.1], [4.826, 1.584, 18.299], [1.696, 2.925, 22.432], [3.444, 2.604, 24.252], [5.145, 5.535, 20.025], [6.941, 0.166, 24.202], [8.684, 0.206, 22.242], [7.048, 3.497, 16.723], [8.421, 7.284, 19.048], [-0.051, 2.604, 24.251], [1.692, 0.201, 22.241], [1.774, 5.51, 20.174], [0.273, 6.771, 19.873], [3.477, 4.229, 20.565], [3.355, 2.95, 18.746], [3.394, 3.184, 16.688], [6.905, 9.464, 20.489], [0.012, 2.923, 16.713], [-0.053, 9.292, 22.725], [8.695, 8.18, 22.438], [5.191, 0.205, 22.242], [-0.057, 0.163, 24.195], [3.446, 4.043, 22.725], [1.693, 5.451, 22.24], [-0.176, 5.685, 16.042], [5.158, 4.155, 18.591], [5.196, 6.705, 23.826], [5.19, 5.454, 22.24], [-0.023, 3.023, 18.803], [2.925, 9.888, 16.049], [1.472, 9.617, 18.638], [3.447, 0.162, 24.197], [8.695, 2.04, 18.731], [5.197, 8.178, 22.438], [3.383, 1.585, 20.347], [8.684, 5.455, 22.241], [6.722, 2.447, 18.341], [8.643, 0.571, 20.175], [8.696, 2.929, 22.438], [1.696, 1.456, 23.825], [-0.275, 8.439, 18.888], [3.446, 5.412, 24.196], [9.109, 4.582, 18.38], [7.014, 4.761, 20.484], [-0.039, 4.281, 20.588], [0.18, 8.386, 16.926], [3.316, 6.503, 16.124], [4.572, 1.336, 15.662], [3.362, 8.27, 18.138], [-0.025, 1.57, 20.358], [9.152, 7.584, 15.406], [7.158, 8.882, 16.457], [1.7, 4.451, 15.693], [5.49, 5.258, 16.406], [8.75, 9.81, 18.592], [2.743, 8.076, 14.571], [6.66, 0.563, 14.691], [3.346, 6.667, 19.812], [9.702, 3.458, 12.303], [7.227, 0.623, 11.054], [0.718, 0.336, 16.559], [6.933, 0.793, 17.215], [8.56, 0.768, 13.112], [9.11, 3.674, 14.32], [0.795, 7.093, 13.726]]}, "notes_on_the_results": {"known_limit": "Where our DFT code holds a lanthanide's 4f shell in the core, it uses pslibrary's PAW files with an added f projector. That projector was set by agreement with VASP, so a repeat in VASP isn't wholly independent. "}, "run_times": ["melt and quench of 2 cells with the learned potential PET-MAD, 64 runs (164 atoms): 2,612 to 6,873 s each on 4 vCPUs (AMD EPYC, Intel Xeon).", "r²SCAN relaxation in our DFT code, 126 runs (164 atoms): 172 to 1,145 s each on 16 vCPUs (AMD EPYC, Intel Xeon).", "HSE06 single point in our DFT code, 4 runs (164 atoms): 485 to 807 s each on 16 vCPUs (AMD EPYC, Intel Xeon)."]}